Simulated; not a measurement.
{"formula": "Li2MnInS4", "space_group": "P2/m", "property": "orbital make-up of the electronic states", "method": {"name": "r²SCAN, with Löwdin's projections of the states", "program": "our DFT code", "known_error": "In our tests on 61 crystals, our DFT code and VASP agreed within 0.05 eV on a centre and 1 point on a share nine times in ten, but another choice of orbitals often changes a share by 10 to 60% of itself, and typically moves a centre by 0.1 eV, or by 0.3 for an early metal's d and 0.7 for a metal's p."}, "notes": ["Our DFT code projects the states on free atoms' orbitals, made orthogonal by Löwdin's method, and our own script averages over energy, so counts and shares are approximate.", "A shell's centre is the mean energy of the middle 80% of its filled states, over all its element's atoms, and its marks are the means around their 10% and 90% points. Its count includes its share of the bonds, so a formally empty shell has one too.", "Energies are from the Fermi level, and states are counted down to −12 eV, or −17 for In 5s, In 5p and S 3p. A shell may have gaps between its marks, so its centre is a mean and needn't be a level. Weight in a distant band can pull a mark far out, and the centre too.", "Densities of states are of both spins, and are converged to about 5%, except beside narrow peaks and in dips. Those at the Fermi level are averaged over about 0.1 eV, so beside a steep edge they take in its tail.", "The rest of the states lies in shells that aren't named, such as most elements' outer s, or in no orbital, as between the atoms. Most metals' empty p shells aren't projected on, so their neighbours' counts and shares take in part of that weight.", "These states are calculated without spin–orbit coupling, which would split In 5p.", "The remaining notes are on the crystal's structure and ground state.", "Without a U, r²SCAN can turn an insulating sulfide or selenide with moments into a metal, as r²SCAN did GaV₄S₈ in our tests, though most such metals had no gap in HSE06 either.", "r²SCAN can give a metal moments that are too large, or that the real one lacks, and can choose the wrong order."], "values": {"filled_shells": {"Mn 3d": {"electrons_per_atom": 5.2, "centre_eV": -3.44, "lower_mark_eV": -4.7, "upper_mark_eV": -1.6}, "In 5s": {"electrons_per_atom": 0.9, "centre_eV": -6.98, "lower_mark_eV": -13.6, "upper_mark_eV": -4.1}, "In 5p": {"electrons_per_atom": 1.6, "centre_eV": null, "lower_mark_eV": null, "upper_mark_eV": -2.4}, "S 3p": {"electrons_per_atom": 4.9, "centre_eV": -2.91, "lower_mark_eV": -5.1, "upper_mark_eV": -1.2}}, "states_at_the_fermi_level_per_eV_per_atom": 0.22, "mean_states_per_eV_per_atom_in_ranges_from_the_fermi_level": {"−1.5 to 0 eV": 0.35, "−0.3 to 0 eV": 0.2, "0 to 0.3 eV": 0.3, "0 to 1.5 eV": 0.099}, "shares_at_the_fermi_level_percent": {"S 3p": 65, "Mn 3d": 29, "In 5p": 1, "the rest": 5}, "states_at_the_fermi_level_per_eV_per_atom_of_its_element": {"Mn 3d": 0.52, "In 5s": 0.003, "In 5p": 0.011, "S 3p": 0.29}}, "structure": {"cell": {"a": 6.314, "b": 3.662, "c": 6.438, "beta": 108.99}, "sites": [["Li", "1a", 0, 0, 0], ["Li", "1e", 0.5, 0.5, 0], ["Mn", "1f", 0, 0.5, 0.5], ["In", "1g", 0.5, 0, 0.5], ["S", "2m", 0.2356, 0, 0.7356], ["S", "2n", 0.2374, 0.5, 0.2634]], "relaxed_in": "r²SCAN", "starting_structure": "a calculated one from the Alexandria database"}, "ground_state": {"method": "r²SCAN", "program": "our DFT code", "energy_above_hull_meV_per_atom": 55, "magnetic_order": "ferromagnetic"}, "notes_on_the_results": {"notes": ["Part of In 5p lies far down, among the s bands, which pull its lower mark down to −13.3 eV, and can pull its centre too, which comes out at −7.32 eV, so neither is given as a value.", "Within 1.5 eV of the Fermi level the density of states, per eV and atom and averaged over about 0.1 eV, is highest (0.73) at −1.15 eV. Unaveraged, it is under 0.002, as in a gap or a very light band, from about +0.57 to +0.87 eV."]}, "run_times": {"this_property": ["Our DFT code, r²SCAN single point with density of states (8 atoms, 360 k-points, 2,178-point k-mesh for the density of states, spin-polarised): 61 s on 16 vCPUs (Intel Xeon)."]}}